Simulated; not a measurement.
{"formula": "AmOBr", "space_group": "P4/nmm", "property": "orbital make-up of the electronic states", "method": {"name": "r²SCAN, with Löwdin's projections of the states", "program": "our DFT code", "known_error": "In our tests on 61 crystals, our DFT code and VASP agreed within 0.05 eV on a centre and 1 point on a share nine times in ten, but another choice of orbitals often changes a share by 10 to 60% of itself, and typically moves a centre by 0.1 eV, or by 0.3 for an early metal's d and 0.7 for a metal's p."}, "notes": ["Our DFT code projects the states on free atoms' orbitals, made orthogonal by Löwdin's method, and our own script averages over energy, so counts and shares are approximate.", "A shell's centre is the mean energy of the middle 80% of its filled states, over all its element's atoms, and its marks are the means around their 10% and 90% points. Its count includes its share of the bonds, so a formally empty shell has one too.", "What a shell has below the lowest energy that is counted, as in the 2s bands of N, O and F, is left out, so its count can be short.", "Energies are from the Fermi level, and states are counted down to −12 eV. A shell may have gaps between its marks, so its centre is a mean and needn't be a level. Weight in a distant band can pull a mark far out, and the centre too.", "In reality the 5f states of Am are much changed by spin–orbit coupling and by correlation, which are left out, so their figures are only a rough guide.", "Densities of states are of both spins, and are converged to about 5%, except beside narrow peaks and in dips. Those at the Fermi level are averaged over about 0.1 eV, so beside a steep edge they take in its tail.", "The rest of the states lies in shells that aren't named, such as most elements' outer s, or in no orbital, as between the atoms. Most metals' empty p shells aren't projected on, so their neighbours' counts and shares take in part of that weight.", "The d shell of Am is wide enough to take in part of the neighbours' states, so its weight in the filled states and at the Fermi level can be too high.", "These states are calculated without spin–orbit coupling, which would split Br 4p.", "The remaining notes are on the crystal's structure and ground state.", "Nearly all the compounds of Am from which the hull is built are copies of like elements' compounds, so a missing competing phase is likelier than usual.", "A partly filled 5f shell has several states in r²SCAN, and a calculation can end in one that is up to 0.1 eV per atom above the lowest, with another gap and another ranking of the magnetic orders. In our tests against measurement, r²SCAN bound trivalent americium too weakly, by about 0.8 eV for each Am atom, and tetravalent by 0.4. So it can make americium divalent where it really isn't.", "The ground state's moments on americium are the spins alone, without the orbital moments that spin–orbit coupling brings. In trivalent americium, the usual kind, the orbital moment cancels the spin, so americium may really have no moment.", "r²SCAN can give a metal moments that are too large, or that the real one lacks, and can choose the wrong order."], "caution": "The crystal's structure or ground state is in some doubt; see the notes after the results.", "structure": {"origin_choice": 2, "cell": {"a": 3.937, "c": 8.488}, "sites": [["Am", "2c", 0.25, 0.25, 0.1445], ["O", "2a", 0.75, 0.25, 0], ["Br", "2c", 0.25, 0.25, 0.6651]], "relaxed_in": "r²SCAN", "starting_structure": "a measured one from the Crystallography Open Database"}, "values": {"filled_shells": {"Am 6d": {"electrons_per_atom": 1.2, "centre_eV": -4.13, "lower_mark_eV": -5.1, "upper_mark_eV": -2.4}, "Am 5f": {"electrons_per_atom": 6.2, "centre_eV": -0.86, "lower_mark_eV": -2.5, "upper_mark_eV": -0.3}, "O 2p": {"electrons_per_atom": 4.7, "centre_eV": -3.9, "lower_mark_eV": -5.0, "upper_mark_eV": -2.3}, "Br 4p": {"electrons_per_atom": 5.3, "centre_eV": -3.06, "lower_mark_eV": -4.3, "upper_mark_eV": -2.2}}, "states_at_the_fermi_level_per_eV_per_atom": 0.31, "mean_states_per_eV_per_atom_in_ranges_from_the_fermi_level": {"−1.5 to 0 eV": 1.33, "−0.3 to 0 eV": 1.04, "0 to 0.3 eV": 0.33, "0 to 1.5 eV": 0.22}, "shares_at_the_fermi_level_percent": {"Am 5f": 82, "O 2p": 10, "Am 6d": 5, "Br 4p": 1, "the rest": 1}, "states_at_the_fermi_level_per_eV_per_atom_of_its_element": {"Am 6d": 0.046, "Am 5f": 0.76, "O 2p": 0.097, "Br 4p": 0.012}}, "ground_state": {"method": "r²SCAN", "program": "our DFT code", "energy_above_hull_meV_per_atom": 0, "magnetic_order": "ferromagnetic", "kind_of_order_is_decided_in_this_method": false}, "notes_on_the_results": {"notes": ["Within 1.5 eV of the Fermi level the density of states, per eV and atom and averaged over about 0.1 eV, is highest (2.60) at −0.95 eV. It stays above half of that from −1.23 to −0.83 eV. Within 1.5 eV of the Fermi level it is lowest (0.000) at the upper end of that range.", "The remaining notes are on the crystal's structure and ground state.", "Its volume ends 9% larger and its cell's c ends 11% longer than in the measured structure from which it began, which is beyond the usual error.", "The magnetic order is undecided, since the lowest states are too close to rank with confidence.", "r²SCAN puts the filled 5f levels of americium too high and the empty ones too low, which can close a gap, and then makes its magnetic order unreliable. Such salts are usually insulators, so the real crystal may well have a gap.", "Spin–orbit coupling takes the ground state's density of states at the Fermi level from 0.31 to 1.14 per eV per atom. So large a change may come from a sharp peak, and is then unreliable."]}, "run_times": {"this_property": ["Our DFT code, r²SCAN single point with density of states (6 atoms, 405 k-points, 2,312-point k-mesh for the density of states, spin-polarised): 22 s on 16 vCPUs (AMD EPYC)."]}}